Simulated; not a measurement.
{"formula": "Pd9CuAg2", "space_group": "P4/mmm", "property": "magnetocrystalline anisotropy and orbital moments", "method": {"name": "r²SCAN with spin–orbit coupling, in the projected form, by second variation, summed by tetrahedra, without the spins' canting", "program": "dft", "known_error": "On 20 ferromagnetic metals in our tests, given their measured structures and orders, it had the measured easy direction for 16 and the anisotropy constant within a factor of two for 10, but another order can reverse its sign. r²SCAN has no unique form for spins that can tilt. On 60 random magnets with small cells, in the DFT code but with smearing, older PAW data and coarser k-meshes, the spin–orbit part in its multicollinear form, which we trust less, differed from the projected form's by a median of 21%, and had the other sign for 6."}, "notes": ["The anisotropy is for 0 K, and includes the dipolar energy. We haven't tested the orbital moments against measurements.", "An element's sites are numbered as they come in the structure."], "caution": "Some of these results are doubtful; see the notes after them.", "values": {"anisotropy_constant_MJ_per_m3": 0.016, "anisotropy_energy_meV_per_magnetic_atom": 0.002, "easy_axis": "c", "direction_is_clear_of_the_k_point_error": false, "spin_magnetisation_T": 0.07, "orbital_moments_μB": {"spins along c": {"Pd1": 0.015, "Pd2": 0.01, "Pd3": 0.011, "Pd4": 0.015}, "spins along a": {"Pd1": 0.015, "Pd2": 0.011, "Pd3": 0.012, "Pd4": 0.014}}}, "structure": {"cell": {"a": 3.923, "c": 11.7}, "sites": [["Pd", "1a", 0, 0, 0], ["Pd", "2e", 0, 0.5, 0.5], ["Pd", "2g", 0, 0, 0.3289], ["Pd", "4i", 0, 0.5, 0.1581], ["Cu", "1c", 0.5, 0.5, 0], ["Ag", "2h", 0.5, 0.5, 0.3293]], "relaxed_in": "r²SCAN", "starting_structure": "a calculated one from the Alexandria database"}, "ground_state": {"method": "r²SCAN", "program": "dft", "energy_above_hull_meV_per_atom": 9, "magnetic_order": "ferromagnetic", "kind_of_order_is_decided_in_this_method": false}, "notes_on_the_results": {"notes": ["Spin–orbit coupling is added to the collinear state by second variation. In r²SCAN the spin moments within atomic spheres are Pd1 0.15, Pd2 0.09, Pd3 0.11, Pd4 0.13 μB.", "The easy axis comes out as c. Spins at right angles to it, along a, cost 0.0020 meV per magnetic atom more, so K = 0.016 MJ/m³, to within about 0.075 from the k-points and how they are summed. K is too near its error, so which direction is easier isn't settled.", "In meV per magnetic atom, the energy along a less that along c is made of +0.0002 from spin–orbit coupling in second variation with smearing, +0.0018 from removing the smearing and +0.0000 from the dipolar fields between the atoms (without a sample's shape). Half the change in each element's spin–orbit energy is Pd +0.0016, Cu −0.0001, Ag +0.0000. That splits what two elements cause together equally between them, and would add up to the first part if second order were exact. Here the shares add up to +0.0015, which is far from it, so they are at best a rough guide to which element causes the anisotropy.", "Orbital moments are means over a site's atoms, projected on orthogonalised (Löwdin) atomic orbitals, in second variation, and positive where parallel to the atom's spin.", "The anisotropy field 2|K|/M would be 0.60 T and the hardness 2.12, but no field, magnetic hardness or energy product is given as a value, since K's sign isn't settled.", "The elements' parts add up to far more than the first part, as second order isn't enough, so second variation may be far off a self-consistent result.", "The dipolar part is summed over the spin density of the run without spin–orbit coupling. It leaves out each atom's field on itself, taking an atom to be all the points that lie nearest to it.", "In its projected form, r²SCAN sees the spin density only along the direction that is being tested, so a tilt of the spins away from that direction has no exchange field. Symmetry lets the spins cant when they lie along some of these directions. The projected form leaves out the energy of that canting, which can exceed the whole anisotropy, and reverse its sign.", "By the DFT code's own check, second variation's spin–orbit part may be off even in sign, through terms of higher order in the coupling or too coarse a k-mesh.", "The finest k-mesh has 1,600 points. The directions' energies are summed on it by tetrahedra, which have no smearing but converge more slowly with the k-mesh. The density, the spin and orbital moments and the elements' shares have a Gaussian smearing of 0.1 eV. The PAW data and the cutoff, of 495 eV, are the defaults of the DFT code.", "The remaining notes are on the crystal's structure and ground state.", "The magnetic order is undecided, since the lowest states are too close to rank with confidence. DFT often gives a metal weak moments that the real one lacks, so this one's may not be real."]}, "run_times": {"this_property": ["r²SCAN single point (12 atoms, 200 k-points, spin-polarised): 34 s on 4 vCPUs (Intel Xeon).", "NumPy and SciPy, dipolar sum over the spin density: 6 s on 4 vCPUs (Intel Xeon).", "r²SCAN single point with force-theorem magnetic anisotropy, continued from the converged state (12 atoms, 200 k-points, 1,600-point k-mesh for the non-self-consistent bands, spin-polarised): 4.1 min on 4 vCPUs (Intel Xeon).", "Together these used 19 vCPU-minutes."]}}